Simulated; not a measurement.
{"formula": "C10H12AgN7O3", "space_group": "P-1", "property": "relaxed structure and formation energy", "method": {"name": "r²SCAN+rVV10", "program": "dft", "known_error": "On molecular and organic crystals with hydrogen in our tests, none with a Hubbard U, it put 14 formation energies 0.1 eV per atom below their measured enthalpies, and made volumes 5% too small, on average. Its competing phases and elements may have used any of our builds. Put on one zero, their energies agreed within 0.13 meV per atom in nine of ten, but about one magnetic run in fifty ended in another state."}, "notes": ["The hull is built from a list of measured and predicted phases of these elements, in the same method. Most of those were relaxed by a learned potential and then loosely by DFT, which in a few left the potential's cell as it was.", "In our tests the cohesive energies of 22 transition metals missed by 0.4 eV per atom on average, and a compound carries its elements' errors in proportion.", "The formation energy leaves out zero-point energy, which matters with so much hydrogen, and in our tests those of compounds rich in N–H bonds lay 0.06 to 0.19 eV per atom below their measured enthalpies.", "An organic compound can lie far above the hull and still keep, since its bonds change only over high barriers.", "The groups are judged by their atoms' distances, and leave out bonds to metals.", "A label such as C1 counts that element's sites, in the structure's order.", "The formation energy is relative to fcc Ag, graphite, O₂ molecules, N₂ molecules and H₂ molecules.", "Our list of phases has no other structure of this formula, so none was compared.", "r²SCAN+rVV10 puts Cu's and Ag's filled d levels too high, so such a compound's gap is typically 0.6 to 1.1 eV too narrow, and can close."], "structure": {"cell": {"a": 8.719, "b": 9.079, "c": 9.661, "alpha": 69.99, "beta": 84.59, "gamma": 61.75}, "sites": [["Ag", "2i", 0.1706, 0.2229, 0.0902], ["C", "2i", 0.0785, 0.2442, 0.5354], ["C", "2i", 0.0752, 0.7683, 0.4383], ["C", "2i", 0.0794, 0.8012, 0.6612], ["C", "2i", 0.1508, 0.2248, 0.4051], ["C", "2i", 0.3224, 0.3524, 0.8053], ["C", "2i", 0.3416, 0.7853, 0.7485], ["C", "2i", 0.3774, 0.0657, 0.8499], ["C", "2i", 0.4204, 0.7677, 0.8905], ["C", "2i", 0.434, 0.3418, 0.6932], ["C", "2i", 0.4774, 0.8216, 0.3277], ["O", "2i", 0.0962, 0.7849, 0.0773], ["O", "2i", 0.1353, 0.5399, 0.0538], ["O", "2i", 0.2684, 0.5293, 0.2391], ["N", "2i", 0.0742, 0.2017, 0.3063], ["N", "2i", 0.1548, 0.7901, 0.5347], ["N", "2i", 0.1675, 0.6168, 0.1254], ["N", "2i", 0.1632, 0.8143, 0.7623], ["N", "2i", 0.2947, 0.2158, 0.8857], ["N", "2i", 0.3426, 0.9312, 0.9238], ["N", "2i", 0.4951, 0.0412, 0.7482], ["H", "2i", 0.1368, 0.7598, 0.3363], ["H", "2i", 0.1395, 0.2663, 0.6132], ["H", "2i", 0.1101, 0.8186, 0.8603], ["H", "2i", 0.2725, 0.2285, 0.376], ["H", "2i", 0.255, 0.4703, 0.8368], ["H", "2i", 0.2414, 0.955, 0.9887], ["H", "2i", 0.3466, 0.8947, 0.6576], ["H", "2i", 0.379, 0.8435, 0.4073], ["H", "2i", 0.4075, 0.6668, 0.9851], ["H", "2i", 0.4223, 0.6638, 0.7228], ["H", "2i", 0.4558, 0.4529, 0.6294], ["H", "2i", 0.4403, 0.2762, 0.1202]], "relaxed_in": "r²SCAN+rVV10", "before_relaxation": {"source": "a measured one from the Crystallography Open Database", "space_group": "P-1", "cell": {"a": 8.93, "b": 9.214, "c": 9.765, "alpha": 71.4, "beta": 84.08, "gamma": 62.2}, "sites": [["Ag", "2i", 0.1563, 0.225, 0.0852], ["C", "2i", 0.0737, 0.2362, 0.5305], ["C", "2i", 0.0767, 0.7732, 0.4416], ["C", "2i", 0.0905, 0.7946, 0.6642], ["C", "2i", 0.1393, 0.224, 0.3982], ["C", "2i", 0.3225, 0.342, 0.812], ["C", "2i", 0.3481, 0.7829, 0.745], ["C", "2i", 0.3782, 0.0629, 0.8494], ["C", "2i", 0.4236, 0.7705, 0.8826], ["C", "2i", 0.4331, 0.333, 0.7027], ["C", "2i", 0.4803, 0.8241, 0.3235], ["O", "2i", 0.1003, 0.7802, 0.08], ["O", "2i", 0.1312, 0.5398, 0.0636], ["O", "2i", 0.2656, 0.5364, 0.235], ["N", "2i", 0.0597, 0.2075, 0.3], ["N", "2i", 0.1607, 0.7874, 0.5369], ["N", "2i", 0.1657, 0.6178, 0.1284], ["N", "2i", 0.1765, 0.8028, 0.7643], ["N", "2i", 0.2953, 0.2083, 0.889], ["N", "2i", 0.3447, 0.93, 0.9192], ["N", "2i", 0.4937, 0.0407, 0.7481], ["H", "2i", 0.1213, 0.7695, 0.3517], ["H", "2i", 0.1283, 0.2501, 0.5978], ["H", "2i", 0.1284, 0.8204, 0.8425], ["H", "2i", 0.2418, 0.2274, 0.3768], ["H", "2i", 0.264, 0.4454, 0.8336], ["H", "2i", 0.2747, 0.9401, 0.9872], ["H", "2i", 0.3463, 0.8808, 0.6674], ["H", "2i", 0.4006, 0.836, 0.3938], ["H", "2i", 0.4128, 0.6809, 0.9618], ["H", "2i", 0.4183, 0.6796, 0.7177], ["H", "2i", 0.4489, 0.4278, 0.6489], ["H", "2i", 0.4564, 0.2637, 0.1281]]}}, "values": {"formation_energy_eV_per_atom": -0.102, "energy_above_hull_meV_per_atom": 317, "cohesive_energy_eV_per_atom": 4.66, "band_gap_eV": 2.59, "gap_is_direct": false, "least_direct_gap_eV": 2.62, "density_g_per_cm3": 2.03, "volume_Å3_per_atom": 9.56, "magnetic_order": "none", "covalent_groups_of_non_metals_per_formula_unit": {"C10H12N6": 1, "NO3": 1}, "dimensions_of_bonding": 1, "is_polar": false, "nearest_neighbours_Å": {"N–H": 1.01, "C–H": 1.08, "O–N": 1.24, "C–N": 1.33, "Ag–N": 2.16}, "neighbours": {"Ag": "3 N (1 at 2.16, 1 at 2.17 and 1 at 2.89 Å, the nearest two 173° apart) and 2 O at 2.63 and 2.64 Å [1 more O at 3.00 Å]", "C1 and C9": "1 H at 1.08 Å and 2 C at 1.38 to 1.39 Å (C–C–C 116 to 117°)", "C2, C4, C5 and C10": "1 H at 1.08 to 1.09 Å, 1 N at 1.33 to 1.34 Å and 1 C at 1.38 to 1.39 Å (N–C–C 122 to 123°)", "C3 and C7": "3 N at 1.34 to 1.36 Å", "C6 and C8": "2 H at 1.09 Å (107° apart), 1 N at 1.45 Å and 1 C at 1.52 Å (N–C–C 111 to 114°)", "O1 and O3": "1 N at 1.24 to 1.27 Å", "O2": "1 N at 1.26 Å and 2 Ag at 2.63 and 2.64 Å", "N1 and N5": "2 C at 1.34 to 1.36 Å (117° apart) and 1 Ag at 2.16 to 2.17 Å", "N2": "2 C at 1.33 and 1.34 Å (117° apart)", "N3": "3 O (1 at 1.24, 1 at 1.26 and 1 at 1.27 Å)", "N4 and N6": "1 H at 1.01 to 1.02 Å and 2 C at 1.34 to 1.45 Å (C–N–C 121 to 122°)", "N7": "2 C at 1.33 and 1.35 Å (117° apart) and 1 Ag at 2.89 Å", "H1, H2, H4, H5, H7, H8, H9, H10, H11 and H12": "1 C at 1.08 to 1.09 Å", "H3": "1 N at 1.02 Å, facing 1 O at 2.01 Å (N–H···O 159°)", "H6": "1 N at 1.01 Å, facing 1 O at 2.34 Å (N–H···O 127°)"}, "shortest_distances_of_other_pairs_Å": {"Ag–C": 3.04}, "lowest_mixture_of_other_formulas": [{"formula": "NH4CH2O2N", "space_group": "Ibam", "share_of_atoms": 0.5, "formation_energy_eV_per_atom": -0.731, "structure_is_from": "the Materials Project"}, {"formula": "C3H6N6", "space_group": "P2_1/c", "share_of_atoms": 0.227, "formation_energy_eV_per_atom": -0.23}, {"formula": "C", "share_of_atoms": 0.212}, {"formula": "N2", "space_group": "P4_2/mnm", "share_of_atoms": 0.03, "formation_energy_eV_per_atom": -0.047, "structure_is_from": "the Materials Project"}, {"formula": "Ag", "share_of_atoms": 0.03}], "energy_above_that_mixture_meV_per_atom": 317}, "measured": ["Measured at 294 K: a = 8.930 Å, b = 9.214 Å, c = 9.765 Å, α = 71.40°, β = 84.08° and γ = 62.20° (Dalton Transactions, 2005; COD 7008796). The relaxed volume is 6.2% smaller. In the measured cell, the relaxed fractional coordinates put every atom but H within 0.14 Å of its measured place, and every H within 0.30 Å. A measured place of H is often rough, above all where it was found with X-rays, which hardly see H and put it too near the atom that it is bonded to."], "notes_on_the_results": {"notes": ["DFT reaches this structure both by itself and after a learned potential has taken the relaxation's first steps. No distortion of lower symmetry was looked for, except any that an order of spins or orbitals brings, so the crystal may be unstable against one.", "Its volume ends 6% smaller than in the measured structure from which it began. The calculation leaves out thermal and zero-point expansion.", "The strongest bonds, judged by their lengths, form chains, and the shortest contact between those is O–H at 2.33 Å. Between atoms other than H it is Ag–N at 2.89 Å.", "No moments survive from a start with parallel spins.", "The band gap is indirect, from the zone-boundary point k = (0, 0.5, 0) to the zone-boundary point k = (0.5, 0.5, 0). The least direct gap lies at the zone-boundary point k = (0, 0.5, 0). Here k is in the reciprocal axes of the conventional cell."]}, "run_times": {"relaxation_and_ground_state": ["The learned potential PET-MAD, first guess at the structure, which DFT may not use (66 atoms): 54 s on 4 vCPUs (AMD EPYC).", "r²SCAN+rVV10 single point, 2 runs (66 atoms, 18 k-points, spin-polarised): 11 to 24 s each on 16 vCPUs.", "r²SCAN+rVV10 relaxation, 4 runs (66 atoms): from 10 s (18 k-points, 2 steps) to 48 s (18 k-points, 18 steps) on 16 vCPUs (AMD EPYC), summing to 1.7 min.", "r²SCAN+rVV10 single point with band energies, 3 runs (66 atoms, 18 k-points): from 9 s (bands at 15 k-points) to 25 s (bands at 96 k-points) on 16 vCPUs (AMD EPYC), summing to 51 s.", "Together these used 54 vCPU-minutes."]}}